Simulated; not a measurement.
{"formula": "Sr2PtCu3Sn4", "space_group": "P-4m2", "property": "optical response and colour of a metal", "method": {"name": "r²SCAN", "program": "dft", "known_error": "In our tests on 21 metals, its reflectance near 633 nm missed the measured one by 4 percentage points in the median, but by 19 to 28 in copper, TiN and AuAl₂, and in an earlier test by 38 in VN."}, "notes": ["The spectrum is that of independent particles, without local fields or spin–orbit coupling. The free electrons' damping isn't calculated, but taken as 0.1 eV. The transitions between bands are smeared by 0.1 eV, and their lifetimes, which would smooth peaks and dips, are left out.", "A reflectance is a flat surface's at normal incidence, and the colour is that of its mirror reflection in daylight. They and ε are means over polarisations. The film is free-standing and has that mean ε, and the sunlight is AM1.5G. The sphere is far smaller than the wavelength, and a value for a range is a mean over photon energy.", "r²SCAN puts the filled d bands of Cu too high, so any transitions from them begin too low, in a true metal by some tenths of an eV.", "The lowest plasmon is taken as the first energy at which ε₁ rises through zero with an ε₂ under 2, or under 5 if that zero is sharp. The strongest peak of energy loss can lie far higher. Over 8 eV ε₁ often grazes zero, so the plasmon can be many eV wide, and another zero could have counted. Its energy hasn't been tested against measurement."], "values": {"unscreened_plasma_energy_of_free_electrons_eV": 5.25, "least_unscreened_plasma_energy_over_polarisations_eV": 3.11, "polarisation_of_plasmon_and_onset": "across c", "lowest_plasmon_eV": 12.31, "interband_onset_eV": null, "reflectance_percent": {"450 nm": 42, "550 nm": 51, "633 nm": 64, "650 nm": 65}, "permittivity_at_633_nm": {"ε1": -8.5, "ε2": 10}, "interband_ε2": {"0.5 eV": 58, "0.75 eV": 49, "1 eV": 23, "1.25 eV": 29, "1.5 eV": 17, "2 eV": 9.5, "3 eV": 8.6, "5 eV": 6.7}, "plasmonic_quality_−ε1/ε2_at_633_nm": 0.81, "colour_CIELAB": {"L*": 78, "a*": 8, "b*": 10, "C*": 13}, "sunlight_absorbed_by_an_opaque_piece_percent": 36, "daylight_through_a_10_nm_film_percent": 42, "width_of_hyperbolic_range_eV": 0.0, "absorption_of_a_small_sphere_in_water_um2_per_um3": {"400 to 700 nm": 25, "700 to 1350 nm": 5.1}, "mean_interband_ε2_from_800_to_2500_nm": 33}, "structure": {"cell": {"a": 4.575, "c": 10.718}, "sites": [["Sr", "2g", 0, 0.5, 0.2416], ["Pt", "1a", 0, 0, 0], ["Cu", "1b", 0.5, 0.5, 0], ["Cu", "2g", 0, 0.5, 0.632], ["Sn", "1c", 0.5, 0.5, 0.5], ["Sn", "1d", 0, 0, 0.5], ["Sn", "2g", 0, 0.5, 0.8747]], "relaxed_in": "r²SCAN", "starting_structure": "a calculated one from the Alexandria database"}, "ground_state": {"method": "r²SCAN", "program": "dft", "energy_above_hull_meV_per_atom": 45, "magnetic_order": "none"}, "notes_on_the_results": {"notes": ["The free electrons' plasma energy is 5.25 eV (6.0 across c and 3.1 along c). The plasmon is given for light polarised across c, where the crystal conducts best. With the transitions between bands, the lowest plasmon lies at 12.31 eV, where that polarisation's ε₁ rises through zero and ε₂, with the free electrons' part, is 0.70.", "For light polarised across c, the ε₂ of the transitions between bands is already over 1 at 0.3 eV, the lowest energy that is looked at, so no onset is given. A clear window, in which it stays under 1 just above the plasmon, is looked for only where the plasmon lies under 5 eV.", "At 633 nm, depending on the polarisation, it reflects 66% across c and 60% along c, a contrast of 6 points.", "Between 0.5 and 5 eV, a small sphere of it in water absorbs with its most prominent peak at 2.32 eV, where its cross-section for each volume is 31 μm² per μm³ and ε is −1.8 + 6.0i for the polarisation that absorbs most. By 5 eV that cross-section has risen further, to 77. The sphere's plasmon needs ε₁ near −3.5 and a small ε₂.", "From 2.53 eV to 4.46 eV, ε₁ is negative for one polarisation and positive for another, and that is the widest of several such stretches. But to count as hyperbolic it has to be larger in size than ε₂ in both, and no such range is 0.05 eV wide. Within that stretch it comes nearest at 2.71 eV, where ε is −4.1 + 9.6i across c and 2.2 + 5.1i along c."]}, "run_times": {"this_property": ["r²SCAN single point with independent-particle optics (10 atoms, 256 k-points, 128-point k-mesh for the optics, 157 bands, k·p interpolation between the k-points): 2.3 min on 4 vCPUs (AMD EPYC)."]}}